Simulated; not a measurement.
{"formula": "SrWO4", "space_group": "I4_1/a", "property": "an insulator's band gap by Slater's half-occupation idea, a semilocal stand-in for GW", "method": {"name": "the DFT-1/2 method, starting from the crystal as relaxed in r²SCAN", "program": "VASP 6.6.1; Quantum ESPRESSO 7.5 for the free atoms' tabulated potentials", "run_in": "PBEsol-1/2", "in_general": "Ferreira, Marques and Teles's method (2008) adds to PBEsol the change in an atom's potential on losing half an electron, cut off to give the widest gap. It is self-consistent, without spin–orbit coupling. Quantum ESPRESSO's atomic code gives that change in the potential, and VASP the levels. Our own scripts trim the change, add it to the PAW data, choose the shells and radii, and find the band edges.", "caveats": ["Its base functional and its rule for d shells were kept here partly because the alternatives overshot measured gaps further, and this crystal may have been among those compared."]}, "structure": {"origin_choice": 2, "cell": {"a": 5.431, "c": 11.93}, "sites": [["Sr", "4a", 0, 0.25, 0.125], ["W", "4b", 0, 0.25, 0.625], ["O", "16f", 0.1411, 0.015, 0.7076]], "relaxed_in": "r²SCAN", "starting_structure": "a calculated one from the Materials Project"}, "values": {"band_gap_in_PBEsol-1/2_in_eV": 5.92, "excess_of_the_least_direct_gap_over_the_band_gap_in_PBEsol-1/2_in_eV": 0}, "notes_on_the_results": {"notes": ["Band gap in PBEsol-1/2, by VASP, on the structure that r²SCAN gave: 5.92 eV, direct, at Γ.", "In plain PBEsol, the valence top's projection on the atoms' orbitals is 98% O p. Half an electron was taken from O 2p.", "The radius was scanned on a coarser k-mesh, where plain PBEsol gives a gap of 4.49 eV. With O 2p's potential cut off at 1.24, 1.45 and 1.70 Å, the gap is 5.83, 5.90 and 5.51 eV, so 1.37 Å was taken, at the peak of a curve through those.", "With the correction, the projection is 98% O p at the valence top, and 71% W d and 19% O p at the conduction bottom.", "Band gap in r²SCAN itself, by our DFT code in the ground state: 4.97 eV, direct, at Γ."]}, "run_times": {"this_calculation": ["VASP, PBEsol-1/2 ground state and band-edge search, with the coarser runs that choose the correction (12 atoms, 75 k-points): 3.5 min on 16 vCPUs (AMD EPYC)."]}}